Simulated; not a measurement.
{"formula": "ScRu2Al", "space_group": "P4/mmm", "property": "electric field gradients and quadrupole couplings", "method": {"name": "r²SCAN", "program": "dft", "known_error": "In our tests on 74 crystals, 83 quadrupole couplings of various elements lay typically 10% from the measured ones, and within 25% four times in five, though small ones can be far off."}, "notes": ["The gradients are for atoms at rest. Vzz is the tensor's principal value of largest size. A coupling is the size of eQVzz/h, for the isotope's tabulated quadrupole moment Q (Stone, IAEA, INDC(NDS)-0833, 2021)."], "caution": "Some of these results are doubtful; see the notes after them.", "structure": {"cell": {"a": 4.336, "c": 3.136}, "sites": [["Sc", "1a", 0, 0, 0], ["Ru", "2e", 0, 0.5, 0.5], ["Al", "1c", 0.5, 0.5, 0]], "relaxed_in": "r²SCAN", "starting_structure": "a calculated one from the Alexandria database"}, "values": {"sites": {"Sc": {"Vzz_1e21_V_per_m2": 1.4, "asymmetry": 0.0, "isotope": "45Sc", "quadrupole_coupling_size_MHz": 7.44, "highest_NQR_line_MHz": 1.59}, "Ru": {"Vzz_1e21_V_per_m2": 4.03, "asymmetry": 0.99, "isotope": "101Ru", "quadrupole_coupling_size_MHz": 44.8, "highest_NQR_line_MHz": 11.9}, "Al": {"Vzz_1e21_V_per_m2": 0.97, "asymmetry": 0.0, "Vzz_axis": "along c", "isotope": "27Al", "quadrupole_coupling_size_MHz": 3.45, "highest_NQR_line_MHz": 1.03}}}, "ground_state": {"method": "r²SCAN", "program": "dft", "energy_above_hull_meV_per_atom": 8, "magnetic_order": "none"}, "notes_on_the_results": {"notes": ["By Löwdin's projections, Al's p orbital along the axis of Vzz holds 0.71 electrons, and the two across it 0.80 each on average. These counts move charge from anions to cations, so they compare only between sites with like neighbours, and to about 0.03 electron. In our tests an imbalance of under 0.2 electron followed the gradient poorly.", "At Sc and Ru, a coarser mesh of k-points may change the gradient by up to a quarter, or by 0.04 × 10²¹ V/m² where it is small.", "Where the asymmetry is near 1, Vzz's sign and axis say little.", "The remaining notes are on the crystal's structure and ground state.", "Learned potentials relaxed some other structures of this formula and put them higher, and DFT didn't calculate them, so one may still be lower."]}, "run_times": {"this_property": ["r²SCAN single point with electric field gradients (4 atoms, 16,200 k-points): 12 s on 16 vCPUs (AMD EPYC).", "r²SCAN single point with electric field gradients (4 atoms, 6,656 k-points): 18 s on 4 vCPUs (AMD EPYC).", "r²SCAN single point (4 atoms, 3,388 k-points): 14 s on 4 vCPUs (AMD EPYC).", "Together these used 5.3 vCPU-minutes."]}}